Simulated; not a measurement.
{"series": "Core levels after adsorption of trimethylsilyl compounds, Me3SiX, on bare amorphous InGaZnO₄", "what_changes": "the group X", "about": "These values are gathered from the members' own records, and the series may have further members that aren't given here. A pair of members is compared in the methods that have both. The methods disagree on it if two put it in opposite orders, each by more than any stated margin, and it's otherwise too close to tell if one is within that margin. Signs are counted likewise. A percentage is null where the mean size is within the margin. Agreement between methods doesn't show that they're right.", "quantities": [{"quantity": "Si 2p3/2 binding energy from the clean face's vacuum level, in eV", "methods_and_checks": ["Plane-wave PAW DFT in VASP 6.6.1, as the difference of total energies with and without a core hole, corrected on a surface for the hole's periodic images. Each functional takes the same structure, which r²SCAN+rVV10 in our DFT code relaxed, mostly from a learned potential's proposal. Each element's binding energies are tied to one measured line, so the functionals' agreement on their size shows little, and it's their changes between members that test them. The runs have a frozen core, and on our test molecules r²SCAN's 2p shifts of Al, Si, P and S were on average 6 to 7% larger than all-electron PySCF's, by up to 0.6 eV, and some metals' were off by as large a share or more. A small shift whose initial- and final-state parts nearly cancel can be off by a larger one. A member with unlike atoms of an element gives the sort that its note names. Unless the quantity names an element, that atom can be of another element from one member to the next, as the one that binds comes first. Outside metals each face has its own zero, its vacuum level, so a change of binding energy between faces includes that of their potentials, and spectra wouldn't show it as it stands. Members can differ in their site and coverage, and their own records have the known errors."], "members": [{"member": "SiHMe3", "note": "2p3/2 of Si in SiHMe3, bonded to H and 3 C; its sort is unchecked against measurements", "r²SCAN": 106.62, "HSE06": 106.73, "PBEsol": 106.52}, {"member": "SiMe4", "note": "2p3/2 of Si in SiMe4 (which has no bond to the surface), bonded to 4 C; its sort is unchecked against measurements", "r²SCAN": 106.19, "HSE06": 106.24, "PBEsol": 106.11}, {"member": "SiMe3Cl", "note": "2p3/2 of Si in SiMe3Cl, bonded to 3 C and Cl; its sort is unchecked against measurements", "r²SCAN": 107.48, "HSE06": 107.57, "PBEsol": 107.35}, {"member": "SiMe3(NMe2)", "note": "2p3/2 of Si in SiMe3(NMe2), bonded to N and 3 C; its sort is unchecked against measurements", "r²SCAN": 106.74, "HSE06": 106.81, "PBEsol": 106.65}, {"member": "SiMe3(NHSiMe3)", "note": "2p3/2 of Si in SiMe3(NHSiMe3), bonded to N and 3 C; its sort is unchecked against measurements", "r²SCAN": 106.69, "HSE06": 106.76, "PBEsol": 106.58}], "agreement": {"margin": 0.1, "all methods": {"on_each_member's_sign": {"agree": 5, "disagree": 0}, "on_each_pair's_order": {"agree": 7, "disagree": 0, "too_close_to_tell": 3}}, "HSE06 against r²SCAN": {"on_each_member's_sign": {"agree": 5, "disagree": 0}, "on_each_pair's_order": {"agree": 7, "disagree": 0, "too_close_to_tell": 3}, "mean_difference": 0.078, "mean_absolute_difference_as_percent_of_the_mean_size": 0.1, "mean_absolute_difference_in_changes_between_members_as_percent_of_their_mean_size": 5.2}, "PBEsol against r²SCAN": {"on_each_member's_sign": {"agree": 5, "disagree": 0}, "on_each_pair's_order": {"agree": 8, "disagree": 0, "too_close_to_tell": 2}, "mean_difference": -0.102, "mean_absolute_difference_as_percent_of_the_mean_size": 0.1, "mean_absolute_difference_in_changes_between_members_as_percent_of_their_mean_size": 4.4}}}, {"quantity": "shift of the named atom's line from the free molecule's, in eV", "methods_and_checks": ["Plane-wave PAW DFT in VASP 6.6.1, as the difference of total energies with and without a core hole, corrected on a surface for the hole's periodic images. Each functional takes the same structure, which r²SCAN+rVV10 in our DFT code relaxed, mostly from a learned potential's proposal. Each element's binding energies are tied to one measured line, so the functionals' agreement on their size shows little, and it's their changes between members that test them. The runs have a frozen core, and on our test molecules r²SCAN's 2p shifts of Al, Si, P and S were on average 6 to 7% larger than all-electron PySCF's, by up to 0.6 eV, and some metals' were off by as large a share or more. A small shift whose initial- and final-state parts nearly cancel can be off by a larger one. A member with unlike atoms of an element gives the sort that its note names. Unless the quantity names an element, that atom can be of another element from one member to the next, as the one that binds comes first. Outside metals each face has its own zero, its vacuum level, so a change of binding energy between faces includes that of their potentials, and spectra wouldn't show it as it stands. Members can differ in their site and coverage, and their own records have the known errors."], "members": [{"member": "SiHMe3", "note": "2p3/2 of Si in SiHMe3, bonded to H and 3 C; counted from free SiHMe3's Si bonded to H and 3 C; its sort is unchecked against measurements", "r²SCAN": 0.66, "HSE06": 0.75, "PBEsol": 0.53}, {"member": "SiMe4", "note": "2p3/2 of Si in SiMe4 (which has no bond to the surface), bonded to 4 C; counted from free SiMe4's Si bonded to 4 C; its sort is unchecked against measurements", "r²SCAN": 0.49, "HSE06": 0.52, "PBEsol": 0.38}, {"member": "SiMe3Cl", "note": "2p3/2 of Si in SiMe3Cl, bonded to 3 C and Cl; counted from free SiMe3Cl's Si bonded to 3 C and Cl; its sort is unchecked against measurements", "r²SCAN": 0.56, "HSE06": 0.62, "PBEsol": 0.45}, {"member": "SiMe3(NMe2)", "note": "2p3/2 of Si in SiMe3(NMe2), bonded to N and 3 C; counted from free SiMe3(NMe2)'s Si bonded to N and 3 C; its sort is unchecked against measurements", "r²SCAN": 0.89, "HSE06": 0.93, "PBEsol": 0.79}, {"member": "SiMe3(NHSiMe3)", "note": "2p3/2 of Si in SiMe3(NHSiMe3), bonded to N and 3 C; counted from free SiMe3(NHSiMe3)'s Si bonded to N and 3 C; its sort is unchecked against measurements", "r²SCAN": 0.8, "HSE06": 0.84, "PBEsol": 0.69}], "agreement": {"margin": 0.1, "all methods": {"on_each_member's_sign": {"agree": 5, "disagree": 0}, "on_each_pair's_order": {"agree": 6, "disagree": 0, "too_close_to_tell": 4}}, "HSE06 against r²SCAN": {"on_each_member's_sign": {"agree": 5, "disagree": 0}, "on_each_pair's_order": {"agree": 6, "disagree": 0, "too_close_to_tell": 4}, "mean_difference": 0.052, "mean_absolute_difference_as_percent_of_the_mean_size": 7.6, "mean_absolute_difference_in_changes_between_members_as_percent_of_their_mean_size": 13.5}, "PBEsol against r²SCAN": {"on_each_member's_sign": {"agree": 5, "disagree": 0}, "on_each_pair's_order": {"agree": 7, "disagree": 0, "too_close_to_tell": 3}, "mean_difference": -0.112, "mean_absolute_difference_as_percent_of_the_mean_size": 16.5, "mean_absolute_difference_in_changes_between_members_as_percent_of_their_mean_size": 5.8}}}, {"quantity": "C 1s binding energy from the clean face's vacuum level, in eV", "methods_and_checks": ["Plane-wave PAW DFT in VASP 6.6.1, as the difference of total energies with and without a core hole, corrected on a surface for the hole's periodic images. Each functional takes the same structure, which r²SCAN+rVV10 in our DFT code relaxed, mostly from a learned potential's proposal. Each element's binding energies are tied to one measured line, so the functionals' agreement on their size shows little, and it's their changes between members that test them. The runs have a frozen core, and on our test molecules r²SCAN's 2p shifts of Al, Si, P and S were on average 6 to 7% larger than all-electron PySCF's, by up to 0.6 eV, and some metals' were off by as large a share or more. A small shift whose initial- and final-state parts nearly cancel can be off by a larger one. A member with unlike atoms of an element gives the sort that its note names. Unless the quantity names an element, that atom can be of another element from one member to the next, as the one that binds comes first. Outside metals each face has its own zero, its vacuum level, so a change of binding energy between faces includes that of their potentials, and spectra wouldn't show it as it stands. Members can differ in their site and coverage, and their own records have the known errors."], "members": [{"member": "SiHMe3", "note": "1s of C in SiHMe3, bonded to 3 H and Si; its sort is unchecked against measurements", "r²SCAN": 290.07, "HSE06": 290.15, "PBEsol": 290.03}, {"member": "SiMe4", "note": "1s of C in SiMe4 (which has no bond to the surface), bonded to 3 H and Si; the mean of 3 at 290.16 and 1 at 290.27 in r²SCAN; its sort is unchecked against measurements", "r²SCAN": 290.19, "HSE06": 290.24, "PBEsol": 290.14}, {"member": "SiMe3Cl", "note": "1s of C in SiMe3Cl, bonded to 3 H and Si; its sort is unchecked against measurements", "r²SCAN": 290.2, "HSE06": 290.28, "PBEsol": 290.16}, {"member": "SiMe3(NMe2)", "note": "1s of C in SiMe3(NMe2), bonded to 3 H and N; its sort is unchecked against measurements", "r²SCAN": 291.55, "HSE06": 291.63, "PBEsol": 291.41}, {"member": "SiMe3(NHSiMe3)", "note": "1s of C in SiMe3(NHSiMe3), bonded to 3 H and Si; the mean of 1 at 289.30 and 5 at 289.95 in r²SCAN; its sort is unchecked against measurements", "r²SCAN": 289.84, "HSE06": 289.91, "PBEsol": 289.78}], "agreement": {"margin": 0.1, "all methods": {"on_each_member's_sign": {"agree": 5, "disagree": 0}, "on_each_pair's_order": {"agree": 8, "disagree": 0, "too_close_to_tell": 2}}, "HSE06 against r²SCAN": {"on_each_member's_sign": {"agree": 5, "disagree": 0}, "on_each_pair's_order": {"agree": 8, "disagree": 0, "too_close_to_tell": 2}, "mean_difference": 0.072, "mean_absolute_difference_as_percent_of_the_mean_size": 0.0, "mean_absolute_difference_in_changes_between_members_as_percent_of_their_mean_size": 2.0}, "PBEsol against r²SCAN": {"on_each_member's_sign": {"agree": 5, "disagree": 0}, "on_each_pair's_order": {"agree": 9, "disagree": 0, "too_close_to_tell": 1}, "mean_difference": -0.066, "mean_absolute_difference_as_percent_of_the_mean_size": 0.0, "mean_absolute_difference_in_changes_between_members_as_percent_of_their_mean_size": 6.2}}}, {"quantity": "shift from the substrate's own line, of a surface atom that the species has changed, in eV", "methods_and_checks": ["Plane-wave PAW DFT in VASP 6.6.1, as the difference of total energies with and without a core hole, corrected on a surface for the hole's periodic images. Each functional takes the same structure, which r²SCAN+rVV10 in our DFT code relaxed, mostly from a learned potential's proposal. Each element's binding energies are tied to one measured line, so the functionals' agreement on their size shows little, and it's their changes between members that test them. The runs have a frozen core, and on our test molecules r²SCAN's 2p shifts of Al, Si, P and S were on average 6 to 7% larger than all-electron PySCF's, by up to 0.6 eV, and some metals' were off by as large a share or more. A small shift whose initial- and final-state parts nearly cancel can be off by a larger one. A member with unlike atoms of an element gives the sort that its note names. Unless the quantity names an element, that atom can be of another element from one member to the next, as the one that binds comes first. Outside metals each face has its own zero, its vacuum level, so a change of binding energy between faces includes that of their potentials, and spectra wouldn't show it as it stands. Members can differ in their site and coverage, and their own records have the known errors."], "members": [{"member": "SiHMe3", "note": "2p3/2 of surface Zn bonded to H and 3 O; its sort is unchecked against measurements", "r²SCAN": 0.51, "HSE06": 0.51, "PBEsol": 0.51}, {"member": "SiMe3Cl", "note": "2p3/2 of surface Zn bonded to 3 O, and to Cl of the species; its sort is unchecked against measurements", "r²SCAN": 0.5, "HSE06": 0.51, "PBEsol": 0.5}, {"member": "SiMe3(NMe2)", "note": "2p3/2 of surface Zn bonded to 3 O, and to N of the species; its sort is unchecked against measurements", "r²SCAN": 0.19, "HSE06": 0.18, "PBEsol": 0.19}, {"member": "SiMe3(NHSiMe3)", "note": "2p3/2 of surface Ga bonded to 3 O, and to N of the species; its sort is unchecked against measurements", "r²SCAN": 0.08, "HSE06": 0.04, "PBEsol": 0.08}], "agreement": {"margin": 0.1, "all methods": {"on_each_member's_sign": {"agree": 3, "disagree": 0, "too_close_to_tell": 1}, "on_each_pair's_order": {"agree": 5, "disagree": 0, "too_close_to_tell": 1}}, "HSE06 against r²SCAN": {"on_each_member's_sign": {"agree": 3, "disagree": 0, "too_close_to_tell": 1}, "on_each_pair's_order": {"agree": 5, "disagree": 0, "too_close_to_tell": 1}, "mean_difference": -0.01, "mean_absolute_difference_as_percent_of_the_mean_size": 4.7, "mean_absolute_difference_in_changes_between_members_as_percent_of_their_mean_size": 10.0}, "PBEsol against r²SCAN": {"on_each_member's_sign": {"agree": 3, "disagree": 0, "too_close_to_tell": 1}, "on_each_pair's_order": {"agree": 5, "disagree": 0, "too_close_to_tell": 1}, "mean_difference": 0.0, "mean_absolute_difference_as_percent_of_the_mean_size": 0.0, "mean_absolute_difference_in_changes_between_members_as_percent_of_their_mean_size": 0.0}}}, {"quantity": "N 1s binding energy from the clean face's vacuum level, in eV", "methods_and_checks": ["Plane-wave PAW DFT in VASP 6.6.1, as the difference of total energies with and without a core hole, corrected on a surface for the hole's periodic images. Each functional takes the same structure, which r²SCAN+rVV10 in our DFT code relaxed, mostly from a learned potential's proposal. Each element's binding energies are tied to one measured line, so the functionals' agreement on their size shows little, and it's their changes between members that test them. The runs have a frozen core, and on our test molecules r²SCAN's 2p shifts of Al, Si, P and S were on average 6 to 7% larger than all-electron PySCF's, by up to 0.6 eV, and some metals' were off by as large a share or more. A small shift whose initial- and final-state parts nearly cancel can be off by a larger one. A member with unlike atoms of an element gives the sort that its note names. Unless the quantity names an element, that atom can be of another element from one member to the next, as the one that binds comes first. Outside metals each face has its own zero, its vacuum level, so a change of binding energy between faces includes that of their potentials, and spectra wouldn't show it as it stands. Members can differ in their site and coverage, and their own records have the known errors."], "members": [{"member": "SiMe3(NMe2)", "note": "1s of N in SiMe3(NMe2), bonded to 2 C and Si, and to Zn of the surface; its sort is unchecked against measurements", "r²SCAN": 405.34, "HSE06": 405.44, "PBEsol": 405.4}, {"member": "SiMe3(NHSiMe3)", "note": "1s of N in SiMe3(NHSiMe3), bonded to H and 2 Si, and to Ga of the surface; its sort is unchecked against measurements", "r²SCAN": 404.59, "HSE06": 404.7, "PBEsol": 404.57}], "agreement": {"margin": 0.1, "all methods": {"on_each_member's_sign": {"agree": 2, "disagree": 0}, "on_each_pair's_order": {"agree": 1, "disagree": 0}}, "HSE06 against r²SCAN": {"on_each_member's_sign": {"agree": 2, "disagree": 0}, "on_each_pair's_order": {"agree": 1, "disagree": 0}, "mean_difference": 0.105, "mean_absolute_difference_as_percent_of_the_mean_size": 0.0, "mean_absolute_difference_in_changes_between_members_as_percent_of_their_mean_size": 1.3}, "PBEsol against r²SCAN": {"on_each_member's_sign": {"agree": 2, "disagree": 0}, "on_each_pair's_order": {"agree": 1, "disagree": 0}, "mean_difference": 0.02, "mean_absolute_difference_as_percent_of_the_mean_size": 0.0, "mean_absolute_difference_in_changes_between_members_as_percent_of_their_mean_size": 10.7}}}]}